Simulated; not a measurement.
{"formula": "Nd4Al2O9", "space_group": "P2_1/c", "property": "elastic stiffness", "method": {"name": "r²SCAN, from the stresses under strains of about 1% with the atoms relaxed, at 0 K", "program": "our DFT code", "known_error": "In our tests of r²SCAN on semiconductors and insulators without moments, the bulk modulus was typically 6% from the measured one (167 crystals), and the shear modulus 4%, mostly too high (57)."}, "notes": ["The constants are the independent ones, in Voigt's notation, with x along a and y in the plane of a and b.", "The first three moduli are a polycrystal's, as Hill's means of Reuss's and Voigt's bounds, and they give the sound speeds and the Debye temperature. The hydrostatic bulk modulus is a single crystal's, in the limit of zero pressure. The minimum conductivity is Cahill's estimate of what vibrations alone would carry in the same solid fully disordered, at high temperature, and isn't the crystal's.", "An elastically stable crystal can still have unstable vibrations.", "With 4f held in the core, any softening from those electrons' order or their response to a strain is left out. In our tests on 19 such crystals of trivalent lanthanides, eight of them elements, the bulk modulus was typically 4% from the measured one.", "The remaining notes are on the crystal's structure and ground state.", "Nd is calculated as trivalent, with its 4f electrons held in the core, so their moment and levels are left out. Its PAW file is pslibrary's, regenerated with an added f projector that was set by agreement with VASP.", "The gap in r²SCAN is usually too narrow, but the 4f levels that are left out, above all Pr's and Tb's, can really lie inside a wide gap, and make the real one narrower still."], "values": {"bulk_modulus_GPa": 128, "shear_modulus_GPa": 62.0, "young_modulus_GPa": 160, "poisson_ratio": 0.29, "elastically_stable": true, "elastic_constants_GPa": {"C11": 212, "C12": 91.1, "C13": 88.6, "C22": 226, "C23": 90.7, "C33": 182, "C44": 66.5, "C55": 60.1, "C66": 68.6, "C15": 3.2, "C25": -3.0, "C35": 2.3, "C46": 2.4}, "density_g_per_cm3": 5.68, "hydrostatic_bulk_modulus_GPa": 128, "bulk_modulus_bounds_GPa": [128, 129], "shear_modulus_bounds_GPa": [61.6, 62.3], "universal_anisotropy_index": 0.07, "bulk_over_shear_modulus": 2.07, "young_moduli_along_x_y_z_GPa": [156, 167, 130], "linear_compressibilities_along_x_y_z_per_TPa": [2.45, 2.14, 3.23], "longitudinal_sound_speed_km_per_s": 6.09, "transverse_sound_speed_km_per_s": 3.3, "mean_sound_speed_km_per_s": 3.68, "debye_temperature_K": 444, "minimum_lattice_thermal_conductivity_W_per_m_K": 1.2}, "structure": {"cell": {"a": 7.76, "b": 10.898, "c": 11.36, "beta": 109.46}, "sites": [["Nd", "4e", 0.0246, 0.1004, 0.289], ["Nd", "4e", 0.1662, 0.6248, 0.571], ["Nd", "4e", 0.3351, 0.1226, 0.9127], ["Nd", "4e", 0.473, 0.5846, 0.188], ["Al", "4e", 0.1518, 0.1905, 0.6199], ["Al", "4e", 0.2759, 0.6925, 0.8707], ["O", "4e", 0.0651, 0.7414, 0.8816], ["O", "4e", 0.0675, 0.0087, 0.8965], ["O", "4e", 0.1403, 0.2287, 0.4685], ["O", "4e", 0.2019, 0.0392, 0.6743], ["O", "4e", 0.268, 0.7226, 0.2366], ["O", "4e", 0.2819, 0.2201, 0.2472], ["O", "4e", 0.2819, 0.5374, 0.8343], ["O", "4e", 0.4188, 0.7348, 0.0187], ["O", "4e", 0.4238, 0.0037, 0.1068]], "relaxed_in": "r²SCAN", "starting_structure": "a calculated one from the Materials Project"}, "ground_state": {"method": "r²SCAN", "program": "our DFT code", "energy_above_hull_meV_per_atom": 23, "magnetic_order_without_4f_moments": "none"}, "run_times": {"this_property": ["Our DFT code, r²SCAN relaxation in a fixed cell for the elastic constants, 9 runs (60 atoms, 24 k-points): from 29 s (1 step) to 81 s (5 steps) on 16 vCPUs (AMD EPYC), summing to 8.9 min."]}}